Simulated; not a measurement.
{"formula": "Sc4CoRu", "space_group": "P4/mmm", "property": "magnetic ground state among collinear orders", "method": {"name": "r²SCAN", "program": "dft", "known_error": "On metals of V to Ni other than oxides and halides in our tests, it told rightly whether a magnet has a net moment or is an antiferromagnet in 82 of 96, made strong magnets' net moments 14% too large on average, and gave moments to 13 of 22 that have no magnetic order. Its competing phases and elements may have used any of our builds. Put on one zero, their energies agreed within 0.13 meV per atom in nine of ten, but about one magnetic run in fifty ended in another state."}, "notes": ["The moments are spins alone, and a site's is that within a sphere whose radius is about 0.4 of its atom's shortest bond.", "A label such as Sc2 counts that element's sites, in the structure's order.", "The polarisation is averaged over about 0.1 eV.", "Moments that are too large can reverse the polarisation's sign, as they do in iron.", "In our tests r²SCAN made most magnetic metals' net moments too large, a few by over half. A weak moment can be several times too large, and even a large one may not be real."], "caution": "Some of these results are doubtful; see the notes after them.", "values": {"magnetic_order": "ferromagnetic", "kind_of_order_is_decided_in_this_method": true, "net_moment_μB_per_formula_unit": 1.01, "magnetisation_T": 0.1, "site_moments_μB": {"Sc2": -0.13, "Co": 1.44, "Ru": 0.06}, "spin_polarisation_at_fermi_level_percent": 85, "list_of_orders": [{"order": "parallel spins", "energy_meV_per_magnetic_atom": 0}, {"order": "spins opposed in none of the Co–Co pairs at 3.21 Å, none at 4.54 Å and half at 11.40 Å", "energy_meV_per_magnetic_atom": 9.4}, {"order": "spins opposed in none of the Co–Co pairs at 3.21 Å, none at 4.54 Å and all at 11.40 Å", "energy_meV_per_magnetic_atom": 34}, {"order": "spins opposed in half of the Co–Co pairs at 3.21 Å, all at 4.54 Å and all at 11.40 Å", "energy_meV_per_magnetic_atom": 142}, {"order": "spins opposed in all of the Co–Co pairs at 3.21 Å, none at 4.54 Å and none at 11.40 Å", "energy_meV_per_magnetic_atom": 214}]}, "structure": {"cell": {"a": 3.21, "c": 11.395}, "sites": [["Sc", "2g", 0, 0, 0.3664], ["Sc", "2h", 0.5, 0.5, 0.1319], ["Co", "1a", 0, 0, 0], ["Ru", "1d", 0.5, 0.5, 0.5]], "relaxed_in": "r²SCAN", "starting_structure": "a calculated one from the Alexandria database"}, "ground_state": {"method": "r²SCAN", "program": "dft", "energy_above_hull_meV_per_atom": 0}, "notes_on_the_results": {"notes": ["By their coarse meshes of k-points, the list's energies can be several meV off.", "This is the lowest state found from nine collinear starts. The list's distances and energies, per Co, are from rougher runs with fewer k-points, on the structure relaxed from parallel spins. With the two compared states relaxed and with the full k-points, the best other state of short period (spins opposed in none of the pairs at 3.21 Å, none at 4.54 Å and all at 11.40 Å) lies 33 meV per Co higher. An order that turns over less often, as with two layers up and two down, or unevenly, as with one spin in four, lies closer to parallel spins, at +12.4 meV per Co with the full k-points, but isn't counted as the best other state. The list leaves out further states, from +142 up."]}}